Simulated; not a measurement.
{"formula": "BaCuScS3", "space_group": "Cmcm", "property": "point defect", "of": {"defect": "Cu on Sc's site"}, "method": {"name": "DD-RSH-CAM supercell at one k-point, with the atoms held where r²SCAN left them after a search in PBEsol, and corrected for its size", "program": "VASP 6.6.1, with our DFT code for the band gap and the permittivities, and pydefect 0.10.1 for the correction", "known_error": "This sort of defect wasn't checked systematically, but donors' levels deeper than 0.1 eV were 0.4 eV from measured ones on average, and anion vacancies' 0.2 eV."}, "notes": ["Charges from 0 to −4 were calculated, in a supercell of 60 atoms whose images lie 9.8 Å apart. There, at one mean-value k-point, away from Γ, VASP relaxed 19 defect structures with PBEsol, and then, with r²SCAN, the best at each charge that the defect held. A relaxation stops, often at its first step in the second functional, once it is predicted to gain under 4 meV more in the first or 8 meV in the second, and that gain is counted. One that runs out of steps may have up to 50 meV left. The size correction (after Kumagai and Oba) uses a static permittivity of 13.6 to 19.8 by axis.", "The remaining notes are on the crystal's structure and ground state.", "r²SCAN puts Cu's and Ag's filled d levels too high, so such a compound's gap is typically 0.6 to 1.1 eV too narrow, and can close."], "caution": "Some of these results are doubtful; see the notes after them.", "values": {"stable_charges": null, "transition_levels": null}, "structure": {"cell": {"a": 3.894, "b": 13.446, "c": 9.804}, "sites": [["Ba", "4c", 0, 0.256, 0.25], ["Cu", "4c", 0, 0.5329, 0.25], ["Sc", "4a", 0, 0, 0], ["S", "4c", 0, 0.9375, 0.25], ["S", "8f", 0, 0.3732, 0.5544]], "relaxed_in": "r²SCAN", "starting_structure": "a calculated one from the Materials Project"}, "ground_state": {"method": "r²SCAN", "program": "our DFT code", "energy_above_hull_meV_per_atom": 0, "magnetic_order": "none"}, "notes_on_the_results": {"notes": ["VASP then ran DD-RSH-CAM on four of the defect's structures and on the perfect cell, with the atoms held. Those are the states that were stable in r²SCAN or might become so, with any other spin that lay lowest in PBEsol but that neither of the two could hold, and the hybrid hasn't tested any other charge. The valence-band top is the perfect cell's highest level, moved by r²SCAN's step from its k-point to the true top, and the gap of 2.2 eV is DD-RSH-CAM's by our DFT code. DD-RSH-CAM's share of exact exchange falls from 100% at short range to 14% at long range, which is the inverse of the crystal's electronic permittivity, and is half way between at 0.4 Å. In our tests DD-RSH-CAM gives Cu₂O its measured gap, but makes those of CuCl, CuBr and CuI 0.5 to 0.8 eV too wide.", "Its levels in DD-RSH-CAM aren't settled, since at a charge of 0 a carrier has a wide orbital, which in so small a cell gains up to 0.2 eV too much by exchange with itself.", "Counting from the valence-band top, the study from r²SCAN's energies, in HSE06's gap of 1.8 eV, has (0/−1) unsettled at 0.49 eV; (−1/−2) at 0.75 eV. That puts (−1/−2) 1.02 eV below HSE06's conduction-band bottom. That study's energy at a charge of −1 isn't plain r²SCAN's, whose self-interaction tends to spread a carrier. The trapped hole's energy is taken from its orbital, as calculated in the same structure without that carrier.", "These further numbers aren't settled. By DD-RSH-CAM's own states, at 0, −1 and −2, (0/−1) lies 0.21 eV above the valence-band top, and (−1/−2) lies 0.59 eV below the conduction-band bottom. The energy of so spread a hole depends on the cell. At its one k-point, the perfect crystal's highest filled level lies 0.21 eV below the valence-band top, and the hole gains up to 0.24 eV by exchange with itself."]}, "run_times": {"this_property": ["Our DFT code, r²SCAN DFPT permittivity and Born charges with their ground state (12 atoms, 96 k-points, further k-points of its own for the field's response): 29 s on 16 vCPUs (AMD EPYC).", "Our DFT code, RPA@r²SCAN dielectric matrix at one q-point with its ground state (12 atoms, 3 k-points, 1,071 empty bands, 150 eV screening cutoff): 25 s on 16 vCPUs (AMD EPYC).", "Our DFT code, DD-RSH-CAM single point (12 atoms, 81 k-points): 2.9 min on 16 vCPUs (AMD EPYC).", "Our DFT code, DD-RSH-CAM's screened stand-in single point with band energies (12 atoms, 81 k-points, bands at 1 k-point): 2.7 min on 16 vCPUs (AMD EPYC).", "Our DFT code, r²SCAN single point (12 atoms, 48 k-points): 8 s on 4 vCPUs (AMD EPYC).", "Our DFT code, HSE06 single point with band energies (12 atoms, 81 k-points, bands at 1 k-point): 2.0 min on 16 vCPUs (AMD EPYC).", "Our DFT code, r²SCAN single point with band energies (12 atoms, 96 k-points, bands at 4 k-points): 14 s on 4 vCPUs (AMD EPYC).", "Our DFT code, r²SCAN DFPT Γ-point phonons, permittivity and Born charges with their ground state (12 atoms, 96 k-points, further k-points of its own for the field's response): 51 s on 16 vCPUs (AMD EPYC).", "pydefect, finite-size charge corrections, 30 runs: 2 to 7 s each on 4 vCPUs, summing to 92 s.", "Its runs, timed or not, include those on the perfect crystal, and the semilocal search for the defect's structures."]}}